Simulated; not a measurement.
{"material": "amorphous Nb₀.₈Y₀.₂O₂.₃ on 4H-SiC", "family": "amorphous insulators on GaN and silicon carbide", "design": {"channel": "4H-SiC", "host": "Nb", "guest": "Y", "share": 0.2, "nitrogen": 0}, "what": "one periodic stack of amorphous Nb₀.₈Y₀.₂O₂.₃ and 4H-SiC(0001), with two interfaces", "formula": "Nb24Y6C120H24O81Si120", "method": "Quenched from the melt with the learned potential PET-MAD, and partly relaxed in r²SCAN with the channel's inner planes held. The barriers use this stack's line-up, HSE06 edges for the channel, and dielectric-dependent PBE0 edges for the vibrating glass. The channel is two mirrored halves, whose backs are capped with hydrogen and face each other across a gap.", "check_against_measurements": {"summary": "Barriers for holes were compared with 18 photoemission values from three groups, mostly of simple oxides on GaN. A change of insulator within one group's values was 0.63 eV off, against 1.03 eV for predicting no change, but among the metal oxides alone it was hardly better than predicting no change. Barriers for electrons failed the same check (1.6 eV off, no better than no change), and oxynitrides, the interface's own dipole and the other properties are unchecked.", "properties": {"barrier for holes": {"bar": "missed, with an error in a change of 0.63 eV, where 0.5 was allowed and predicting no change gives 1.03", "least_change_taken_as_resolved": "0.65 eV"}}, "failed": {"barrier for electrons": "an error in a change of 1.63 eV, against a bar of 0.50 and 1.60 for predicting no change"}}, "known_limit": "Against 12 measured cases on GaN and SiC, ten of this method's conduction edges were within about 0.8 eV, as often high as low. MgO's was about 3 eV too low, and that of an oxide of Al and Ti 1.5 eV too high. So a change in the barrier for electrons between insulators was no better than predicting none.", "caveats": ["By our own rule, a cell is partly crystallised if its cations' strongest Bragg peak is over half a perfect crystal's. Glassy ones have 0.15 to 0.4 of it, and some lie between.", "The hybrid's gaps of these glasses can miss those of real films by about 2 eV either way. Silica's is 9.9 eV against a measured 8.9 (Afanas'ev and Stesmans, 2000), and MgO's barriers on GaN are 2.3 eV for holes and 0.1 for electrons, against a measured 1.2 and 2.8 (Supardan and colleagues, 2019)."], "quench_ps": 13.8, "partly_crystallised": false, "strongest_bragg_peak_of_the_cations": 0.328, "barriers_ev": {"electrons": 0.204, "holes": 1.962}, "r2scan_gap_at_one_k_point_ev": 1.946, "largest_force_left_ev_angstrom": 0.315, "structure_from_learned_potential": {"lattice_angstrom": [[9.228, 5.328, 0.0], [-9.228, 5.328, 0.0], [0.0, 0.0, 51.04]], "sites_fractional": [["Si", 0.9988, 0.4977, 0.5374], ["Si", 0.1659, 0.8379, 0.5379], ["Si", 0.0024, 0.0002, 0.538], ["Si", 0.1636, 0.3307, 0.5362], ["Si", 0.3335, 0.6671, 0.5299], ["Si", 0.3339, 0.1711, 0.5369], ["Si", 0.5001, 0.4993, 0.5377], ["Si", 0.6691, 0.8333, 0.5382], ["Si", 0.4993, 0.001, 0.5359], ["Si", 0.6647, 0.3264, 0.5392], ["Si", 0.8312, 0.6637, 0.5381], ["Si", 0.8375, 0.1692, 0.5376], ["C", 0.166, 0.6689, 0.5255], ["C", 0.332, 0.0017, 0.5247], ["C", 0.1664, 0.1668, 0.5242], ["C", 0.3328, 0.4989, 0.5245], ["C", 0.5011, 0.8335, 0.5246], ["C", 0.5026, 0.3347, 0.5253], ["C", 0.6652, 0.6655, 0.5253], ["C", 0.8354, 0.0007, 0.5254], ["C", 0.6685, 0.1652, 0.5247], ["C", 0.8313, 0.4959, 0.5256], ["C", 0.9989, 0.8323, 0.525], ["C", 0.0009, 0.3347, 0.5241], ["Si", 0.1656, 0.6672, 0.4872], ["Si", 0.3326, 0.0008, 0.4877], ["Si", 0.166, 0.166, 0.4876], ["Si", 0.3334, 0.4992, 0.4869], ["Si", 0.5012, 0.8341, 0.487], ["Si", 0.5013, 0.3338, 0.4881], ["Si", 0.6669, 0.6664, 0.4882], ["Si", 0.8342, 0.0002, 0.4882], ["Si", 0.6674, 0.1672, 0.4879], ["Si", 0.832, 0.4984, 0.4884], ["Si", 0.9996, 0.8335, 0.4881], ["Si", 0.9992, 0.3328, 0.4875], ["C", 0.1667, 0.5, 0.4754], ["C", 0.3333, 0.8333, 0.4754], ["C", 0.1667, 1.0, 0.4754], ["C", 0.3333, 0.3333, 0.4754], ["C", 0.5, 0.6667, 0.4754], ["C", 0.5, 0.1667, 0.4754], ["C", 0.6667, 0.5, 0.4754], ["C", 0.8333, 0.8333, 0.4754], ["C", 0.6667, 1.0, 0.4754], ["C", 0.8333, 0.3333, 0.4754], ["C", 0.0, 0.6667, 0.4754], ["C", 0.0, 0.1667, 0.4754], ["Si", 0.1667, 0.5, 0.4383], ["Si", 0.3333, 0.8333, 0.4383], ["Si", 0.1667, 1.0, 0.4383], ["Si", 0.3333, 0.3333, 0.4383], ["Si", 0.5, 0.6667, 0.4383], ["Si", 0.5, 0.1667, 0.4383], ["Si", 0.6667, 0.5, 0.4383], ["Si", 0.8333, 0.8333, 0.4383], ["Si", 0.6667, 1.0, 0.4383], ["Si", 0.8333, 0.3333, 0.4383], ["Si", 0.0, 0.6667, 0.4383], ["Si", 0.0, 0.1667, 0.4383], ["C", 0.1667, 0.6667, 0.4259], ["C", 0.3333, 0.0, 0.4259], ["C", 0.1667, 0.1667, 0.4259], ["C", 0.3333, 0.5, 0.4259], ["C", 0.5, 0.8333, 0.4259], ["C", 0.5, 0.3333, 0.4259], ["C", 0.6667, 0.6667, 0.4259], ["C", 0.8333, 0.0, 0.4259], ["C", 0.6667, 0.1667, 0.4259], ["C", 0.8333, 0.5, 0.4259], ["C", 0.0, 0.8333, 0.4259], ["C", 0.0, 0.3333, 0.4259], ["Si", 0.1667, 0.6667, 0.3889], ["Si", 0.3333, 0.0, 0.3889], ["Si", 0.1667, 0.1667, 0.3889], ["Si", 0.3333, 0.5, 0.3889], ["Si", 0.5, 0.8333, 0.3889], ["Si", 0.5, 0.3333, 0.3889], ["Si", 0.6667, 0.6667, 0.3889], ["Si", 0.8333, 0.0, 0.3889], ["Si", 0.6667, 0.1667, 0.3889], ["Si", 0.8333, 0.5, 0.3889], ["Si", 0.0, 0.8333, 0.3889], ["Si", 0.0, 0.3333, 0.3889], ["C", 1.0, 0.5, 0.3767], ["C", 0.1667, 0.8333, 0.3767], ["C", 0.0, 0.0, 0.3767], ["C", 0.1667, 0.3333, 0.3767], ["C", 0.3333, 0.6667, 0.3767], ["C", 0.3333, 0.1667, 0.3767], ["C", 0.5, 0.5, 0.3767], ["C", 0.6667, 0.8333, 0.3767], ["C", 0.5, 1.0, 0.3767], ["C", 0.6667, 0.3333, 0.3767], ["C", 0.8333, 0.6667, 0.3767], ["C", 0.8333, 0.1667, 0.3767], ["Si", 1.0, 0.5, 0.3396], ["Si", 0.1667, 0.8333, 0.3396], ["Si", 0.0, 0.0, 0.3396], ["Si", 0.1667, 0.3333, 0.3396], ["Si", 0.3333, 0.6667, 0.3396], ["Si", 0.3333, 0.1667, 0.3396], ["Si", 0.5, 0.5, 0.3396], ["Si", 0.6667, 0.8333, 0.3396], ["Si", 0.5, 1.0, 0.3396], ["Si", 0.6667, 0.3333, 0.3396], ["Si", 0.8333, 0.6667, 0.3396], ["Si", 0.8333, 0.1667, 0.3396], ["C", 0.1667, 0.6667, 0.3272], ["C", 0.3333, 0.0, 0.3272], ["C", 0.1667, 0.1667, 0.3272], ["C", 0.3333, 0.5, 0.3272], ["C", 0.5, 0.8333, 0.3272], ["C", 0.5, 0.3333, 0.3272], ["C", 0.6667, 0.6667, 0.3272], ["C", 0.8333, 0.0, 0.3272], ["C", 0.6667, 0.1667, 0.3272], ["C", 0.8333, 0.5, 0.3272], ["C", 0.0, 0.8333, 0.3272], ["C", 0.0, 0.3333, 0.3272], ["H", 0.1667, 0.6667, 0.3063], ["H", 0.3333, 0.0, 0.3063], ["H", 0.1667, 0.1667, 0.3063], ["H", 0.3333, 0.5, 0.3063], ["H", 0.5, 0.8333, 0.3063], ["H", 0.5, 0.3333, 0.3063], ["H", 0.6667, 0.6667, 0.3063], ["H", 0.8333, 0.0, 0.3063], ["H", 0.6667, 0.1667, 0.3063], ["H", 0.8333, 0.5, 0.3063], ["H", 0.0, 0.8333, 0.3063], ["H", 0.0, 0.3333, 0.3063], ["Si", 0.9995, 0.5052, 0.0004], ["Si", 0.171, 0.8365, 0.0001], ["Si", 0.9993, 0.0004, 0.0008], ["Si", 0.1628, 0.3316, 0.9994], ["Si", 0.3355, 0.6699, 0.9997], ["Si", 0.3305, 0.1625, 0.9989], ["Si", 0.4964, 0.4986, 0.9995], ["Si", 0.6701, 0.8327, 0.0003], ["Si", 0.508, 0.0094, 0.9977], ["Si", 0.668, 0.3368, 0.0008], ["Si", 0.8347, 0.6691, 0.0018], ["Si", 0.8347, 0.1689, 0.9985], ["C", 0.1694, 0.669, 0.0122], ["C", 0.3387, 0.0019, 0.012], ["C", 0.1667, 0.1675, 0.0122], ["C", 0.3309, 0.5, 0.0117], ["C", 0.5032, 0.8381, 0.0108], ["C", 0.4977, 0.3326, 0.0113], ["C", 0.6643, 0.6642, 0.0128], ["C", 0.8336, 0.0025, 0.0123], ["C", 0.6707, 0.1708, 0.0121], ["C", 0.8329, 0.5021, 0.0133], ["C", 0.0028, 0.8358, 0.0129], ["C", 0.999, 0.3355, 0.0116], ["Si", 0.1674, 0.6671, 0.0492], ["Si", 0.3348, 0.0005, 0.0489], ["Si", 0.1669, 0.1669, 0.0492], ["Si", 0.3326, 0.4998, 0.049], ["Si", 0.5004, 0.8348, 0.0486], ["Si", 0.4992, 0.333, 0.0489], ["Si", 0.6658, 0.6659, 0.0495], ["Si", 0.8332, 0.0008, 0.0492], ["Si", 0.6674, 0.167, 0.0491], ["Si", 0.8331, 0.5001, 0.0498], ["Si", 0.0009, 0.8341, 0.0496], ["Si", 0.9995, 0.3334, 0.0489], ["C", 0.1667, 0.5, 0.0616], ["C", 0.3333, 0.8333, 0.0616], ["C", 0.1667, 1.0, 0.0616], ["C", 0.3333, 0.3333, 0.0616], ["C", 0.5, 0.6667, 0.0616], ["C", 0.5, 0.1667, 0.0616], ["C", 0.6667, 0.5, 0.0616], ["C", 0.8333, 0.8333, 0.0616], ["C", 0.6667, 1.0, 0.0616], ["C", 0.8333, 0.3333, 0.0616], ["C", 0.0, 0.6667, 0.0616], ["C", 0.0, 0.1667, 0.0616], ["Si", 0.1667, 0.5, 0.0987], ["Si", 0.3333, 0.8333, 0.0987], ["Si", 0.1667, 1.0, 0.0987], ["Si", 0.3333, 0.3333, 0.0987], ["Si", 0.5, 0.6667, 0.0987], ["Si", 0.5, 0.1667, 0.0987], ["Si", 0.6667, 0.5, 0.0987], ["Si", 0.8333, 0.8333, 0.0987], ["Si", 0.6667, 1.0, 0.0987], ["Si", 0.8333, 0.3333, 0.0987], ["Si", 0.0, 0.6667, 0.0987], ["Si", 0.0, 0.1667, 0.0987], ["C", 0.1667, 0.6667, 0.111], ["C", 0.3333, 0.0, 0.111], ["C", 0.1667, 0.1667, 0.111], ["C", 0.3333, 0.5, 0.111], ["C", 0.5, 0.8333, 0.111], ["C", 0.5, 0.3333, 0.111], ["C", 0.6667, 0.6667, 0.111], ["C", 0.8333, 0.0, 0.111], ["C", 0.6667, 0.1667, 0.111], ["C", 0.8333, 0.5, 0.111], ["C", 0.0, 0.8333, 0.111], ["C", 0.0, 0.3333, 0.111], ["Si", 0.1667, 0.6667, 0.148], ["Si", 0.3333, 0.0, 0.148], ["Si", 0.1667, 0.1667, 0.148], ["Si", 0.3333, 0.5, 0.148], ["Si", 0.5, 0.8333, 0.148], ["Si", 0.5, 0.3333, 0.148], ["Si", 0.6667, 0.6667, 0.148], ["Si", 0.8333, 0.0, 0.148], ["Si", 0.6667, 0.1667, 0.148], ["Si", 0.8333, 0.5, 0.148], ["Si", 0.0, 0.8333, 0.148], ["Si", 0.0, 0.3333, 0.148], ["C", 1.0, 0.5, 0.1602], ["C", 0.1667, 0.8333, 0.1602], ["C", 0.0, 0.0, 0.1602], ["C", 0.1667, 0.3333, 0.1602], ["C", 0.3333, 0.6667, 0.1602], ["C", 0.3333, 0.1667, 0.1602], ["C", 0.5, 0.5, 0.1602], ["C", 0.6667, 0.8333, 0.1602], ["C", 0.5, 1.0, 0.1602], ["C", 0.6667, 0.3333, 0.1602], ["C", 0.8333, 0.6667, 0.1602], ["C", 0.8333, 0.1667, 0.1602], ["Si", 1.0, 0.5, 0.1973], ["Si", 0.1667, 0.8333, 0.1973], ["Si", 0.0, 0.0, 0.1973], ["Si", 0.1667, 0.3333, 0.1973], ["Si", 0.3333, 0.6667, 0.1973], ["Si", 0.3333, 0.1667, 0.1973], ["Si", 0.5, 0.5, 0.1973], ["Si", 0.6667, 0.8333, 0.1973], ["Si", 0.5, 1.0, 0.1973], ["Si", 0.6667, 0.3333, 0.1973], ["Si", 0.8333, 0.6667, 0.1973], ["Si", 0.8333, 0.1667, 0.1973], ["C", 0.1667, 0.6667, 0.2097], ["C", 0.3333, 0.0, 0.2097], ["C", 0.1667, 0.1667, 0.2097], ["C", 0.3333, 0.5, 0.2097], ["C", 0.5, 0.8333, 0.2097], ["C", 0.5, 0.3333, 0.2097], ["C", 0.6667, 0.6667, 0.2097], ["C", 0.8333, 0.0, 0.2097], ["C", 0.6667, 0.1667, 0.2097], ["C", 0.8333, 0.5, 0.2097], ["C", 0.0, 0.8333, 0.2097], ["C", 0.0, 0.3333, 0.2097], ["H", 0.1667, 0.6667, 0.2306], ["H", 0.3333, 0.0, 0.2306], ["H", 0.1667, 0.1667, 0.2306], ["H", 0.3333, 0.5, 0.2306], ["H", 0.5, 0.8333, 0.2306], ["H", 0.5, 0.3333, 0.2306], ["H", 0.6667, 0.6667, 0.2306], ["H", 0.8333, 0.0, 0.2306], ["H", 0.6667, 0.1667, 0.2306], ["H", 0.8333, 0.5, 0.2306], ["H", 0.0, 0.8333, 0.2306], ["H", 0.0, 0.3333, 0.2306], ["O", 0.2345, 0.0598, 0.7908], ["O", 0.2463, 0.3081, 0.7627], ["O", 0.7536, 0.7197, 0.8154], ["O", 0.9733, 0.2271, 0.7918], ["Nb", 0.7912, 0.7855, 0.9407], ["O", 0.8392, 0.6748, 0.9699], ["Nb", 0.6274, 0.4363, 0.6405], ["Y", 0.5511, 0.7396, 0.8119], ["O", 0.217, 0.1839, 0.6118], ["O", 0.1003, 0.4662, 0.7581], ["O", 0.6211, 0.2778, 0.6258], ["Nb", 0.3291, 0.3682, 0.596], ["O", 0.1671, 0.3354, 0.5681], ["O", 0.0142, 0.0054, 0.5702], ["O", 0.4956, 0.3118, 0.7365], ["O", 0.2824, 0.841, 0.7824], ["Nb", 0.3688, 0.5257, 0.8717], ["O", 0.0848, 0.8006, 0.8238], ["O", 0.2602, 0.049, 0.7418], ["Y", 0.8258, 0.9988, 0.5952], ["O", 0.9775, 0.2357, 0.9117], ["Nb", 0.3306, 0.9335, 0.8173], ["O", 0.562, 0.3145, 0.8466], ["O", 0.3468, 0.6701, 0.9672], ["O", 0.5387, 0.0457, 0.9659], ["O", 0.0929, 0.4982, 0.7011], ["Nb", 0.0095, 0.1617, 0.9425], ["O", 0.5545, 0.2106, 0.9177], ["O", 0.0432, 0.8725, 0.6153], ["O", 0.6955, 0.9502, 0.7916], ["Nb", 0.188, 0.0085, 0.5957], ["O", 0.4771, 0.4956, 0.9671], ["O", 0.1715, 0.458, 0.8642], ["O", 0.6827, 0.8181, 0.9689], ["Y", 0.9605, 0.6472, 0.5991], ["O", 0.1315, 0.1186, 0.866], ["O", 0.4724, 0.441, 0.6238], ["O", 0.4957, 0.999, 0.5673], ["O", 0.763, 0.6107, 0.9243], ["Nb", 0.6395, 0.3433, 0.7113], ["O", 0.9295, 0.4687, 0.8653], ["O", 0.9503, 0.2125, 0.8486], ["O", 0.9685, 0.7786, 0.773], ["O", 0.1112, 0.5039, 0.8131], ["O", 0.7751, 0.2403, 0.8218], ["Nb", 0.5539, 0.921, 0.8709], ["Nb", 0.968, 0.3898, 0.8378], ["O", 0.2878, 0.9934, 0.9136], ["Nb", 0.9061, 0.6987, 0.8074], ["O", 0.1605, 0.8431, 0.5701], ["Nb", 0.5602, 0.1266, 0.5972], ["Nb", 0.9217, 0.5908, 0.9395], ["O", 0.6537, 0.0445, 0.6113], ["O", 0.1284, 0.7414, 0.734], ["O", 0.1414, 0.3126, 0.9673], ["O", 0.7037, 0.9424, 0.8462], ["Y", 0.3835, 0.1695, 0.8816], ["O", 0.2956, 0.0601, 0.8401], ["Nb", 0.3541, 0.2231, 0.7651], ["Nb", 0.626, 0.3028, 0.8158], ["O", 0.4396, 0.7273, 0.8831], ["Nb", 0.0275, 0.3629, 0.5982], ["O", 0.8295, 0.6565, 0.5693], ["Nb", 0.4212, 0.5934, 0.9419], ["Nb", 0.0342, 0.5326, 0.7298], ["O", 0.8446, 0.3908, 0.9268], ["Nb", 0.8349, 0.0852, 0.8121], ["O", 0.4692, 0.5735, 0.8416], ["O", 0.6692, 0.8411, 0.5693], ["O", 0.6505, 0.2949, 0.5709], ["O", 0.3276, 0.1807, 0.5687], ["O", 0.0777, 0.6488, 0.919], ["O", 0.6719, 0.341, 0.9684], ["O", 0.8603, 0.1857, 0.5696], ["O", 0.9608, 0.0007, 0.8199], ["O", 0.9918, 0.5254, 0.9692], ["O", 0.3144, 0.1391, 0.9675], ["Nb", 0.1553, 0.1174, 0.8295], ["O", 0.6193, 0.1782, 0.7044], ["O", 0.3632, 0.0289, 0.6099], ["O", 0.5892, 0.71, 0.9244], ["O", 0.2244, 0.3013, 0.8165], ["O", 0.8395, 0.1699, 0.9657], ["O", 0.8233, 0.4936, 0.8109], ["O", 0.8273, 0.4558, 0.7274], ["O", 0.1781, 0.8437, 0.9685], ["Y", 0.055, 0.4611, 0.9], ["O", 0.1531, 0.138, 0.9274], ["O", 0.4066, 0.8256, 0.8307], ["O", 0.5092, 0.3293, 0.7899], ["O", 0.9752, 0.4675, 0.6182], ["O", 0.6209, 0.4249, 0.6781], ["O", 0.4037, 0.3871, 0.8854], ["O", 0.5066, 0.0941, 0.8074], ["O", 0.0113, 0.5026, 0.5691], ["O", 0.4728, 0.0325, 0.8685], ["O", 0.2781, 0.5043, 0.9176], ["Nb", 0.1875, 0.9835, 0.9418], ["O", 0.2324, 0.4569, 0.6101], ["O", 0.3698, 0.5777, 0.7876], ["Y", 0.9011, 0.057, 0.8806], ["Nb", 0.6689, 0.2132, 0.9422], ["O", 0.6892, 0.0224, 0.896], ["O", 0.7885, 0.5921, 0.6297], ["O", 0.9621, 0.1979, 0.6166], ["O", 0.4708, 0.4859, 0.5693], ["Nb", 0.1653, 0.8776, 0.7607], ["Nb", 0.1891, 0.4244, 0.7875], ["O", 0.9948, 0.8271, 0.9323], ["O", 0.8632, 0.967, 0.9236], ["O", 0.9916, 0.9984, 0.9686]]}, "structure_after_r2scan": {"lattice_angstrom": [[9.228, 5.328, 0.0], [-9.228, 5.328, 0.0], [0.0, 0.0, 51.04]], "sites_fractional": [["Si", 0.9987, 0.4971, 0.5372], ["Si", 0.1661, 0.8374, 0.5377], ["Si", 0.0024, 0.9997, 0.5378], ["Si", 0.1634, 0.3304, 0.5361], ["Si", 0.3335, 0.6666, 0.5302], ["Si", 0.3339, 0.171, 0.5368], ["Si", 0.5001, 0.4991, 0.5376], ["Si", 0.6691, 0.8333, 0.538], ["Si", 0.4988, 0.9999, 0.5358], ["Si", 0.6641, 0.3254, 0.539], ["Si", 0.8315, 0.6635, 0.5381], ["Si", 0.8372, 0.1685, 0.5375], ["C", 0.166, 0.6683, 0.5254], ["C", 0.3323, 0.0016, 0.5247], ["C", 0.1664, 0.1665, 0.5242], ["C", 0.3327, 0.4987, 0.5244], ["C", 0.501, 0.8329, 0.5244], ["C", 0.5024, 0.3343, 0.5252], ["C", 0.6655, 0.6654, 0.5254], ["C", 0.8355, 0.0005, 0.5252], ["C", 0.6681, 0.1644, 0.5246], ["C", 0.8311, 0.4956, 0.5257], ["C", 0.9988, 0.8318, 0.5249], ["C", 0.0006, 0.3342, 0.5241], ["Si", 0.1658, 0.6671, 0.4872], ["Si", 0.3326, 0.0009, 0.4878], ["Si", 0.1659, 0.1659, 0.4876], ["Si", 0.3334, 0.4993, 0.4869], ["Si", 0.501, 0.8337, 0.487], ["Si", 0.5014, 0.3338, 0.4881], ["Si", 0.6669, 0.6663, 0.4882], ["Si", 0.8342, 0.0001, 0.4882], ["Si", 0.6674, 0.167, 0.4879], ["Si", 0.8319, 0.4982, 0.4884], ["Si", 0.9996, 0.8335, 0.4881], ["Si", 0.9992, 0.3327, 0.4876], ["C", 0.1667, 0.5, 0.4754], ["C", 0.3333, 0.8333, 0.4754], ["C", 0.1667, 1.0, 0.4754], ["C", 0.3333, 0.3333, 0.4754], ["C", 0.5, 0.6667, 0.4754], ["C", 0.5, 0.1667, 0.4754], ["C", 0.6667, 0.5, 0.4754], ["C", 0.8333, 0.8333, 0.4754], ["C", 0.6667, 1.0, 0.4754], ["C", 0.8333, 0.3333, 0.4754], ["C", 0.0, 0.6667, 0.4754], ["C", 0.0, 0.1667, 0.4754], ["Si", 0.1667, 0.5, 0.4383], ["Si", 0.3333, 0.8333, 0.4383], ["Si", 0.1667, 1.0, 0.4383], ["Si", 0.3333, 0.3333, 0.4383], ["Si", 0.5, 0.6667, 0.4383], ["Si", 0.5, 0.1667, 0.4383], ["Si", 0.6667, 0.5, 0.4383], ["Si", 0.8333, 0.8333, 0.4383], ["Si", 0.6667, 1.0, 0.4383], ["Si", 0.8333, 0.3333, 0.4383], ["Si", 0.0, 0.6667, 0.4383], ["Si", 0.0, 0.1667, 0.4383], ["C", 0.1667, 0.6667, 0.4259], ["C", 0.3333, 0.0, 0.4259], ["C", 0.1667, 0.1667, 0.4259], ["C", 0.3333, 0.5, 0.4259], ["C", 0.5, 0.8333, 0.4259], ["C", 0.5, 0.3333, 0.4259], ["C", 0.6667, 0.6667, 0.4259], ["C", 0.8333, 0.0, 0.4259], ["C", 0.6667, 0.1667, 0.4259], ["C", 0.8333, 0.5, 0.4259], ["C", 0.0, 0.8333, 0.4259], ["C", 0.0, 0.3333, 0.4259], ["Si", 0.1667, 0.6667, 0.3889], ["Si", 0.3333, 0.0, 0.3889], ["Si", 0.1667, 0.1667, 0.3889], ["Si", 0.3333, 0.5, 0.3889], ["Si", 0.5, 0.8333, 0.3889], ["Si", 0.5, 0.3333, 0.3889], ["Si", 0.6667, 0.6667, 0.3889], ["Si", 0.8333, 0.0, 0.3889], ["Si", 0.6667, 0.1667, 0.3889], ["Si", 0.8333, 0.5, 0.3889], ["Si", 0.0, 0.8333, 0.3889], ["Si", 0.0, 0.3333, 0.3889], ["C", 1.0, 0.5, 0.3767], ["C", 0.1667, 0.8333, 0.3767], ["C", 0.0, 0.0, 0.3767], ["C", 0.1667, 0.3333, 0.3767], ["C", 0.3333, 0.6667, 0.3767], ["C", 0.3333, 0.1667, 0.3767], ["C", 0.5, 0.5, 0.3767], ["C", 0.6667, 0.8333, 0.3767], ["C", 0.5, 1.0, 0.3767], ["C", 0.6667, 0.3333, 0.3767], ["C", 0.8333, 0.6667, 0.3767], ["C", 0.8333, 0.1667, 0.3767], ["Si", 1.0, 0.5, 0.3396], ["Si", 0.1667, 0.8333, 0.3396], ["Si", 0.0, 0.0, 0.3396], ["Si", 0.1667, 0.3333, 0.3396], ["Si", 0.3333, 0.6667, 0.3396], ["Si", 0.3333, 0.1667, 0.3396], ["Si", 0.5, 0.5, 0.3396], ["Si", 0.6667, 0.8333, 0.3396], ["Si", 0.5, 1.0, 0.3396], ["Si", 0.6667, 0.3333, 0.3396], ["Si", 0.8333, 0.6667, 0.3396], ["Si", 0.8333, 0.1667, 0.3396], ["C", 0.1667, 0.6667, 0.3272], ["C", 0.3333, 0.0, 0.3272], ["C", 0.1667, 0.1667, 0.3272], ["C", 0.3333, 0.5, 0.3272], ["C", 0.5, 0.8333, 0.3272], ["C", 0.5, 0.3333, 0.3272], ["C", 0.6667, 0.6667, 0.3272], ["C", 0.8333, 0.0, 0.3272], ["C", 0.6667, 0.1667, 0.3272], ["C", 0.8333, 0.5, 0.3272], ["C", 0.0, 0.8333, 0.3272], ["C", 0.0, 0.3333, 0.3272], ["H", 0.1667, 0.6667, 0.3063], ["H", 0.3333, 0.0, 0.3063], ["H", 0.1667, 0.1667, 0.3063], ["H", 0.3333, 0.5, 0.3063], ["H", 0.5, 0.8333, 0.3063], ["H", 0.5, 0.3333, 0.3063], ["H", 0.6667, 0.6667, 0.3063], ["H", 0.8333, 0.0, 0.3063], ["H", 0.6667, 0.1667, 0.3063], ["H", 0.8333, 0.5, 0.3063], ["H", 0.0, 0.8333, 0.3063], ["H", 0.0, 0.3333, 0.3063], ["Si", 0.0, 0.5046, 0.0008], ["Si", 0.1694, 0.8348, 0.9999], ["Si", 0.9979, 0.9987, 0.0008], ["Si", 0.161, 0.329, 0.9994], ["Si", 0.3344, 0.6683, 0.9996], ["Si", 0.3292, 0.1612, 0.9991], ["Si", 0.4961, 0.4969, 1.0], ["Si", 0.6679, 0.8297, 0.9999], ["Si", 0.5071, 0.008, 0.9983], ["Si", 0.6677, 0.3367, 0.0016], ["Si", 0.8347, 0.6683, 0.002], ["Si", 0.8338, 0.1675, 0.9995], ["C", 0.1694, 0.6686, 0.0122], ["C", 0.337, 0.0004, 0.0119], ["C", 0.1657, 0.1659, 0.0122], ["C", 0.3299, 0.4983, 0.0115], ["C", 0.5024, 0.8364, 0.0107], ["C", 0.4966, 0.331, 0.0115], ["C", 0.6642, 0.663, 0.0127], ["C", 0.8317, 0.9999, 0.0121], ["C", 0.67, 0.1702, 0.0125], ["C", 0.8332, 0.5017, 0.0134], ["C", 0.0023, 0.835, 0.0129], ["C", 0.9988, 0.3347, 0.0118], ["Si", 0.1676, 0.6672, 0.0492], ["Si", 0.3343, 1.0, 0.0489], ["Si", 0.1666, 0.1665, 0.0491], ["Si", 0.3322, 0.4994, 0.049], ["Si", 0.5004, 0.8344, 0.0486], ["Si", 0.4989, 0.3326, 0.0491], ["Si", 0.6658, 0.6656, 0.0495], ["Si", 0.8328, 0.0001, 0.0492], ["Si", 0.6673, 0.1669, 0.0493], ["Si", 0.8332, 0.5001, 0.0499], ["Si", 0.0009, 0.834, 0.0496], ["Si", 0.9996, 0.3334, 0.0491], ["C", 0.1667, 0.5, 0.0616], ["C", 0.3333, 0.8333, 0.0616], ["C", 0.1667, 1.0, 0.0616], ["C", 0.3333, 0.3333, 0.0616], ["C", 0.5, 0.6667, 0.0616], ["C", 0.5, 0.1667, 0.0616], ["C", 0.6667, 0.5, 0.0616], ["C", 0.8333, 0.8333, 0.0616], ["C", 0.6667, 1.0, 0.0616], ["C", 0.8333, 0.3333, 0.0616], ["C", 0.0, 0.6667, 0.0616], ["C", 0.0, 0.1667, 0.0616], ["Si", 0.1667, 0.5, 0.0987], ["Si", 0.3333, 0.8333, 0.0987], ["Si", 0.1667, 1.0, 0.0987], ["Si", 0.3333, 0.3333, 0.0987], ["Si", 0.5, 0.6667, 0.0987], ["Si", 0.5, 0.1667, 0.0987], ["Si", 0.6667, 0.5, 0.0987], ["Si", 0.8333, 0.8333, 0.0987], ["Si", 0.6667, 1.0, 0.0987], ["Si", 0.8333, 0.3333, 0.0987], ["Si", 0.0, 0.6667, 0.0987], ["Si", 0.0, 0.1667, 0.0987], ["C", 0.1667, 0.6667, 0.111], ["C", 0.3333, 0.0, 0.111], ["C", 0.1667, 0.1667, 0.111], ["C", 0.3333, 0.5, 0.111], ["C", 0.5, 0.8333, 0.111], ["C", 0.5, 0.3333, 0.111], ["C", 0.6667, 0.6667, 0.111], ["C", 0.8333, 0.0, 0.111], ["C", 0.6667, 0.1667, 0.111], ["C", 0.8333, 0.5, 0.111], ["C", 0.0, 0.8333, 0.111], ["C", 0.0, 0.3333, 0.111], ["Si", 0.1667, 0.6667, 0.148], ["Si", 0.3333, 0.0, 0.148], ["Si", 0.1667, 0.1667, 0.148], ["Si", 0.3333, 0.5, 0.148], ["Si", 0.5, 0.8333, 0.148], ["Si", 0.5, 0.3333, 0.148], ["Si", 0.6667, 0.6667, 0.148], ["Si", 0.8333, 0.0, 0.148], ["Si", 0.6667, 0.1667, 0.148], ["Si", 0.8333, 0.5, 0.148], ["Si", 0.0, 0.8333, 0.148], ["Si", 0.0, 0.3333, 0.148], ["C", 1.0, 0.5, 0.1602], ["C", 0.1667, 0.8333, 0.1602], ["C", 0.0, 0.0, 0.1602], ["C", 0.1667, 0.3333, 0.1602], ["C", 0.3333, 0.6667, 0.1602], ["C", 0.3333, 0.1667, 0.1602], ["C", 0.5, 0.5, 0.1602], ["C", 0.6667, 0.8333, 0.1602], ["C", 0.5, 1.0, 0.1602], ["C", 0.6667, 0.3333, 0.1602], ["C", 0.8333, 0.6667, 0.1602], ["C", 0.8333, 0.1667, 0.1602], ["Si", 1.0, 0.5, 0.1973], ["Si", 0.1667, 0.8333, 0.1973], ["Si", 0.0, 0.0, 0.1973], ["Si", 0.1667, 0.3333, 0.1973], ["Si", 0.3333, 0.6667, 0.1973], ["Si", 0.3333, 0.1667, 0.1973], ["Si", 0.5, 0.5, 0.1973], ["Si", 0.6667, 0.8333, 0.1973], ["Si", 0.5, 1.0, 0.1973], ["Si", 0.6667, 0.3333, 0.1973], ["Si", 0.8333, 0.6667, 0.1973], ["Si", 0.8333, 0.1667, 0.1973], ["C", 0.1667, 0.6667, 0.2097], ["C", 0.3333, 0.0, 0.2097], ["C", 0.1667, 0.1667, 0.2097], ["C", 0.3333, 0.5, 0.2097], ["C", 0.5, 0.8333, 0.2097], ["C", 0.5, 0.3333, 0.2097], ["C", 0.6667, 0.6667, 0.2097], ["C", 0.8333, 0.0, 0.2097], ["C", 0.6667, 0.1667, 0.2097], ["C", 0.8333, 0.5, 0.2097], ["C", 0.0, 0.8333, 0.2097], ["C", 0.0, 0.3333, 0.2097], ["H", 0.1667, 0.6667, 0.2306], ["H", 0.3333, 0.0, 0.2306], ["H", 0.1667, 0.1667, 0.2306], ["H", 0.3333, 0.5, 0.2306], ["H", 0.5, 0.8333, 0.2306], ["H", 0.5, 0.3333, 0.2306], ["H", 0.6667, 0.6667, 0.2306], ["H", 0.8333, 0.0, 0.2306], ["H", 0.6667, 0.1667, 0.2306], ["H", 0.8333, 0.5, 0.2306], ["H", 0.0, 0.8333, 0.2306], ["H", 0.0, 0.3333, 0.2306], ["O", 0.2778, 0.0513, 0.7943], ["O", 0.2674, 0.2746, 0.7674], ["O", 0.731, 0.7092, 0.8065], ["O", 0.9656, 0.1894, 0.7798], ["Nb", 0.7893, 0.7763, 0.9409], ["O", 0.842, 0.6746, 0.97], ["Nb", 0.6302, 0.429, 0.6409], ["Y", 0.5345, 0.7201, 0.8128], ["O", 0.2081, 0.1807, 0.6111], ["O", 0.1204, 0.442, 0.7553], ["O", 0.6312, 0.2766, 0.6255], ["Nb", 0.331, 0.3665, 0.5958], ["O", 0.166, 0.334, 0.568], ["O", 0.0141, 0.0046, 0.5701], ["O", 0.5308, 0.3196, 0.7396], ["O", 0.3033, 0.8281, 0.7912], ["Nb", 0.3697, 0.4937, 0.8761], ["O", 0.0885, 0.8597, 0.8307], ["O", 0.3317, 0.0417, 0.747], ["Y", 0.826, 0.9988, 0.5953], ["O", 0.9535, 0.222, 0.913], ["Nb", 0.364, 0.9678, 0.8243], ["O", 0.6277, 0.3139, 0.8523], ["O", 0.3447, 0.6667, 0.967], ["O", 0.5407, 0.0461, 0.9666], ["O", 0.1348, 0.5209, 0.7003], ["Nb", 0.0056, 0.1546, 0.9426], ["O", 0.5824, 0.2064, 0.9182], ["O", 0.0445, 0.871, 0.6153], ["O", 0.6767, 0.9417, 0.7946], ["Nb", 0.1869, 0.008, 0.5955], ["O", 0.4791, 0.4915, 0.9674], ["O", 0.1672, 0.3917, 0.8679], ["O", 0.6738, 0.8074, 0.9683], ["Y", 0.9628, 0.6474, 0.5988], ["O", 0.054, 0.0494, 0.8677], ["O", 0.4719, 0.4267, 0.6238], ["O", 0.4943, 0.9954, 0.5672], ["O", 0.7689, 0.6063, 0.9245], ["Nb", 0.6627, 0.3443, 0.7117], ["O", 0.9548, 0.4409, 0.8637], ["O", 0.8951, 0.1497, 0.8456], ["O", 0.0081, 0.7951, 0.7766], ["O", 0.1056, 0.4697, 0.8114], ["O", 0.824, 0.2696, 0.8143], ["Nb", 0.5017, 0.8619, 0.8701], ["Nb", 0.0169, 0.3564, 0.8406], ["O", 0.3047, 0.0038, 0.915], ["Nb", 0.9137, 0.7438, 0.8093], ["O", 0.1622, 0.844, 0.5699], ["Nb", 0.5605, 0.1242, 0.5967], ["Nb", 0.9376, 0.6001, 0.94], ["O", 0.6517, 0.0397, 0.6108], ["O", 0.1611, 0.7312, 0.7402], ["O", 0.1354, 0.3053, 0.9673], ["O", 0.662, 0.8607, 0.8544], ["Y", 0.4455, 0.1779, 0.8833], ["O", 0.3189, 0.1193, 0.8426], ["Nb", 0.4008, 0.2173, 0.7685], ["Nb", 0.6906, 0.3376, 0.8195], ["O", 0.383, 0.6808, 0.8865], ["Nb", 0.0317, 0.3657, 0.598], ["O", 0.8306, 0.657, 0.5694], ["Nb", 0.4224, 0.5874, 0.943], ["Nb", 0.0634, 0.5317, 0.7294], ["O", 0.8573, 0.4007, 0.9278], ["Nb", 0.8482, 0.0826, 0.8059], ["O", 0.4587, 0.5509, 0.8453], ["O", 0.6707, 0.8432, 0.5692], ["O", 0.6495, 0.2927, 0.5707], ["O", 0.3283, 0.1809, 0.5688], ["O", 0.0919, 0.6519, 0.9189], ["O", 0.6736, 0.3432, 0.9691], ["O", 0.8591, 0.1837, 0.5694], ["O", 0.9438, 0.9671, 0.8135], ["O", 0.9973, 0.5259, 0.9695], ["O", 0.3126, 0.1379, 0.9674], ["Nb", 0.1256, 0.0708, 0.8353], ["O", 0.6379, 0.1767, 0.7057], ["O", 0.3646, 0.0324, 0.6095], ["O", 0.5861, 0.6943, 0.9231], ["O", 0.1498, 0.2523, 0.8198], ["O", 0.8361, 0.1685, 0.9664], ["O", 0.8426, 0.5413, 0.8161], ["O", 0.8584, 0.4571, 0.7245], ["O", 0.1726, 0.8396, 0.968], ["Y", 0.0599, 0.455, 0.9021], ["O", 0.146, 0.132, 0.9267], ["O", 0.4134, 0.8131, 0.833], ["O", 0.5493, 0.3244, 0.794], ["O", 0.9885, 0.476, 0.6186], ["O", 0.631, 0.4142, 0.6788], ["O", 0.4225, 0.3689, 0.8891], ["O", 0.5396, 0.1008, 0.8146], ["O", 0.0105, 0.5012, 0.5691], ["O", 0.4117, 0.9801, 0.8633], ["O", 0.2764, 0.4743, 0.9202], ["Nb", 0.1916, 0.9864, 0.9416], ["O", 0.2388, 0.4598, 0.6094], ["O", 0.363, 0.538, 0.7898], ["Y", 0.8389, 0.0219, 0.8825], ["Nb", 0.6847, 0.2152, 0.9455], ["O", 0.6292, 0.9996, 0.8934], ["O", 0.7883, 0.586, 0.6296], ["O", 0.962, 0.2016, 0.6166], ["O", 0.4713, 0.4856, 0.5692], ["Nb", 0.21, 0.8736, 0.7667], ["Nb", 0.1839, 0.3853, 0.7858], ["O", 0.9961, 0.8283, 0.9314], ["O", 0.8475, 0.9583, 0.9246], ["O", 0.9872, 0.9946, 0.9685]]}, "definitions": "The barrier for holes is the channel's valence edge less the insulator's, and that for electrons is the insulator's conduction edge less the channel's. By our own rule, the glass's valence edge passes over one filled level for every 20 anions, which in oxides usually puts it 0.2 to 0.7 eV under the highest, and with nitrogen can put it further. Its conduction edge passes over up to as many empty levels that are spread over fewer than ten atoms.", "run_times": ["r²SCAN and HSE06 on the channel's crystal (8 atoms): 8 s on 16 vCPUs (Intel Xeon).", "melt, quench and vibrations of the glass with PET-MAD, 6 runs (99 atoms): 2,454 to 2,585 s each on 4 vCPUs (AMD EPYC).", "r²SCAN relaxation of the glass in the DFT code, 6 runs (99 atoms): 217 to 1,347 s each on 16 vCPUs (AMD EPYC, Intel Xeon).", "levels of the glass in the DFT code, once with HSE06 and twice with dielectric-dependent PBE0, 6 runs (99 atoms): 314 to 1,065 s each on 16 vCPUs (AMD EPYC, Intel Xeon).", "melt and quench of the insulator on the channel with PET-MAD, 10 runs (279 atoms): 1,115 to 1,796 s each on 16 vCPUs (AMD EPYC).", "r²SCAN relaxation of the stack in the DFT code, 10 runs (375 atoms): 280 to 901 s each on 16 vCPUs (Intel Xeon)."]}